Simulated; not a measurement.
{"formula": "La3BiO2", "space_group": "I4/mmm", "property": "orbital make-up of the electronic states", "method": {"name": "r²SCAN, with Löwdin's projections of the states", "program": "our DFT code", "known_error": "In our tests on 61 crystals, our DFT code and VASP agreed within 0.05 eV on a centre and 1 point on a share nine times in ten, but another choice of orbitals often changes a share by 10 to 60% of itself, and typically moves a centre by 0.1 eV, or by 0.3 for an early metal's d and 0.7 for a metal's p."}, "notes": ["Our DFT code projects the states on free atoms' orbitals, made orthogonal by Löwdin's method, and our own script averages over energy, so counts and shares are approximate.", "A shell's centre is the mean energy of the middle 80% of its filled states, over all its element's atoms, and its marks are the means around their 10% and 90% points. Its count includes its share of the bonds, so a formally empty shell has one too.", "What a shell has below the lowest energy that is counted, as in the 2s bands of N, O and F, is left out, so its count can be short.", "Energies are from the Fermi level, and states are counted down to −12 eV, or −17 for Bi 6s. A shell may have gaps between its marks, so its centre is a mean and needn't be a level. Weight in a distant band can pull a mark far out, and the centre too.", "Densities of states are of both spins, and are converged to about 5%, except beside narrow peaks and in dips. Those at the Fermi level are averaged over about 0.1 eV, so beside a steep edge they take in its tail.", "The rest of the states lies in shells that aren't named, such as most elements' outer s, or in no orbital, as between the atoms. Most metals' empty p shells aren't projected on, so their neighbours' counts and shares take in part of that weight.", "The d shell of La is wide enough to take in part of the neighbours' states, so its weight in the filled states and at the Fermi level can be too high.", "The f shell of La is empty in the free atom, so its count is mixed in from other states, and its weight in the filled states and at the Fermi level depends much on the projection.", "These states are calculated without spin–orbit coupling, which would split Bi 6p."], "values": {"filled_shells": {"La 5d": {"electrons_per_atom": 1.7, "centre_eV": -3.25, "lower_mark_eV": -6.8, "upper_mark_eV": -0.2}, "La 4f": {"electrons_per_atom": 0.2, "centre_eV": -3.41, "lower_mark_eV": -6.1, "upper_mark_eV": -0.2}, "Bi 6s": {"electrons_per_atom": 1.6, "centre_eV": -11.25, "lower_mark_eV": -11.4, "upper_mark_eV": -11.1}, "Bi 6p": {"electrons_per_atom": 3.7, "centre_eV": -2.79, "lower_mark_eV": -3.6, "upper_mark_eV": -2.2}, "O 2p": {"electrons_per_atom": 4.7, "centre_eV": -5.64, "lower_mark_eV": -6.4, "upper_mark_eV": -4.8}}, "states_at_the_fermi_level_per_eV_per_atom": 0.63, "mean_states_per_eV_per_atom_in_ranges_from_the_fermi_level": {"−1.5 to 0 eV": 0.22, "−0.3 to 0 eV": 0.52, "0 to 0.3 eV": 0.73, "0 to 1.5 eV": 1.77}, "shares_at_the_fermi_level_percent": {"La 5d": 75, "La 4f": 12, "Bi 6p": 3, "O 2p": 2, "Bi 6s": 1, "the rest": 7}, "states_at_the_fermi_level_per_eV_per_atom_of_its_element": {"La 5d": 0.95, "La 4f": 0.16, "Bi 6s": 0.021, "Bi 6p": 0.11, "O 2p": 0.04}}, "structure": {"cell": {"a": 4.835, "c": 12.297}, "sites": [["La", "2a", 0, 0, 0], ["La", "4d", 0, 0.5, 0.25], ["Bi", "2b", 0, 0, 0.5], ["O", "4e", 0, 0, 0.1983]], "relaxed_in": "r²SCAN", "starting_structure": "a calculated one from the Alexandria database"}, "ground_state": {"method": "r²SCAN", "program": "our DFT code", "energy_above_hull_meV_per_atom": 96, "magnetic_order": "none"}, "notes_on_the_results": {"notes": ["Within 1.5 eV of the Fermi level the density of states, per eV and atom and averaged over about 0.1 eV, is highest (5.34) at the upper end of that range. Within 1.5 eV of the Fermi level it is lowest (0.028) at the lower end of that range."]}, "run_times": {"this_property": ["Our DFT code, r²SCAN single point with density of states (6 atoms, 8×8×8 k-mesh, 15×15×15 k-mesh for the density of states): 15 s on 16 vCPUs (AMD EPYC)."]}}